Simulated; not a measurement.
{"formula": "CuPtSbO6", "space_group": "P-31c", "property": "magnetic ground state among collinear orders", "method": {"name": "r²SCAN", "program": "dft", "known_error": "On oxides and halides that come out as metals without a U in our tests, it told rightly whether a magnet has a net moment or is an antiferromagnet in 25 of 44, and gave moments to 32 of 38 that have no magnetic order. Its competing phases and elements may have used any of our builds. Put on one zero, their energies agreed within 0.13 meV per atom in nine of ten, but about one magnetic run in fifty ended in another state."}, "notes": ["The moments are spins alone, and a site's is that within a sphere whose radius is about 0.4 of its atom's shortest bond.", "The values with spin–orbit coupling rest on a further run, with no atom moved and the spins started along c. All the others leave it out.", "r²SCAN binds monovalent Cu in oxides too weakly against divalent Cu and the metal, by about 0.1 eV for each Cu atom in our test against measurement. So it makes Cu₂O unstable against CuO and Cu, though the real one is stable.", "Without a U, r²SCAN can turn an insulating oxide or halide with moments into a metal.", "r²SCAN can give a metal moments that are too large, or that the real one lacks, and can choose the wrong order."], "caution": "Some of these results are doubtful; see the notes after them.", "structure": {"cell": {"a": 5.138, "c": 8.596}, "sites": [["Cu", "2b", 0, 0, 0], ["Pt", "2c", "1/3", "2/3", 0.25], ["Sb", "2d", "2/3", "1/3", 0.25], ["O", "12i", 0.0007, 0.3444, 0.1264]], "relaxed_in": "r²SCAN", "starting_structure": "a calculated one from the Alexandria database"}, "values": {"magnetic_order": "ferromagnetic", "kind_of_order_is_decided_in_this_method": true, "net_moment_μB_per_formula_unit": 2.0, "magnetisation_T": 0.24, "site_moments_μB": {"Cu": 0.87, "Pt": 0.18, "O": 0.15}, "spin_polarisation_at_fermi_level_percent": -94, "whole_band_gap_of_the_insulating_spin_eV": 2.68, "with_spin_orbit": {"sizes_of_spin_moments_μB": {"Cu": 0.87, "Pt": 0.17}, "net_spin_moment_μB_per_formula_unit": 1.93}, "without_it_on_the_same_k_points": {"sizes_of_spin_moments_μB": {"Cu": 0.87, "Pt": 0.18}, "net_spin_moment_μB_per_formula_unit": 2.0}, "list_of_orders": [{"order": "parallel spins", "energy_meV_per_magnetic_atom": 0}, {"order": "spins opposed in all of the Cu–Cu pairs at 4.30 Å and none at 5.14 Å", "energy_meV_per_magnetic_atom": 20}, {"order": "spins opposed in none of the Cu–Cu pairs at 4.30 Å and 2/3 at 5.14 Å", "energy_meV_per_magnetic_atom": 29}, {"order": "spins opposed in all of the Cu–Cu pairs at 4.30 Å and 2/3 at 5.14 Å", "energy_meV_per_magnetic_atom": 35}]}, "ground_state": {"method": "r²SCAN", "program": "dft", "energy_above_hull_meV_per_atom": 106}, "notes_on_the_results": {"notes": ["By their coarse meshes of k-points, the list's energies can be several meV off.", "The polarisation is averaged over about 0.1 eV, and is negative since it favours the minority spin.", "This is the lowest state found from 18 collinear starts. The list's distances and energies, per Cu, are from rougher runs with fewer k-points, on one structure close to the final one. With the two compared states relaxed and with the full k-points, the best other state lies 20 meV per Cu higher.", "It is a half-metal, with its gap in the majority spin. The polarisation's average reaches an edge of that gap, so the polarisation isn't a half-metal's 100% in the other spin, and the crystal may only be near one.", "Spin–orbit coupling takes the ground state's density of states at the Fermi level from 0.29 to 0.36 per eV per atom."]}}